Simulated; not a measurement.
{"title": "Electromigration: the electrons' wind on dissolved Ru as it jumps into a vacancy of Cu", "method": "Plane-wave PAW DFT, at 570 eV with a Fermi–Dirac smearing of 0.1 eV and no spin–orbit coupling, in a cell of 64 sites at the cold lattice. r²SCAN relaxed this named jump's ends, from shaken starts, and its path, by a nudged elastic band of five images, and searched its start and top for lower electronic states. Other routes through the crystal weren't searched here. On a spline through that band, and with no further relaxation, 17 images (half of them by symmetry) gave self-consistent Hamiltonians on 5×5×5 k-points, which the program projected on s, p and d orbitals on 2×2×2. The highest energy is that of a parabola through the top three. The wind is from our own script, and not from that program. It sets each Hamiltonian into the infinite crystal, solves for the scattered waves at the Fermi level (broadened by 0.06 eV) to all orders, fills them as a current would with one relaxation time for all, in both spins, and sums their work on the atom and its yielding neighbours. Between images it interpolates the Hamiltonians by a cubic, and takes more points of that wherever the force peaks. PBEsol and RPBE take the same path, scaled to each one's own volume of the crystal, and start from the same spin state. In r²SCAN we ran the images again and followed the atom's d shell. A search for lower states, which alone had fewer k-points, gave a further start at the first image and the middle one. Wherever an orbital's filling changed by over 0.2 between two images, or the shell's moment by over 0.5 μB, each one's state started a run at the other, and images were added between them unless both states lasted. The lowest state found is taken at each place, to within 2 meV. Each state has its own cubic, and a switch runs along a straight line between two Hamiltonians. This is a jump in the bulk, whereas atoms in a thin line mostly move along its boundaries and faces.", "our tests": "From cells of 64 sites to ones of 108 or 125, r²SCAN's K changed by 1 to 11% for the own atoms of Al, Cu and Mo, by 9 µΩ·cm (over half of a value near zero) for Rh's, and by 40% for Ni in NiAl. From about 100 sites to twice as many, it changed by 7% for that jump and by 4% for one of Al in CuAl2. Twice as many images changed it by 2% or less for Mn in Cu and Nb in Al3Nb, by 3 and 12 µΩ·cm (17% and nearly all, of values near zero) for Ir in IrAl and Rh in RhSi, and by 6 to 48% for Co in Cu, Rh, Ir, W and Co2Si, whose electronic state seems to switch on the way. A band of 11 images changed it by at most 5% in five crooked jumps, and twice the broadening raised Mo's by 11%. On unrelaxed jumps in PBEsol, a rough second route through the program's own linear response gave the force at the top within about 15% in Cu and Al and 35% in Mo. The single relaxation time is untested, and matters most where electrons and holes nearly cancel.", "lab check": "This method missed its lab check. Against 14 firmly measured effective charges times resistivities, nearly all in noble or simple metals, the main method had the wrong sign in 1 (sodium, whose cold cell distorted), and erred by a factor of 1.7 on average, with a wrong sign counted as tenfold. Against 14 less certain ones it had the wrong sign in 4, and the factor was 3.3. In transition metals its sign was wrong in 3 of 4. Most measurements include the direct force, and laboratories differ severalfold. We found none for Ru, Mo, Rh, Ir, W or a compound.", "host": {"formula": "Cu", "structure": "fcc", "space group": "Fm-3m (225)", "a, b and c in r²SCAN, Å": [3.576, 3.576, 3.576]}, "jump": {"sites": "from the Cu site to another", "length, Å": 2.53, "in units of a, b and c": [0.0, 0.5, 0.5]}, "result": {"about": "K is the current's work over the whole jump, divided by the jump's length, the charge e and the current density. It's negative where the atom is pushed along the electrons' flow, towards the anode, and K over the metal's resistivity is the wind's part of this jump's effective charge Z*. The field's direct force isn't in it. An element's measured Z* combines all the jumps that carry it through the crystal, and a solute's also has the flow of vacancies around it.", "the wind's coefficient K, in µΩ·cm, for a current along the jump": {"r²SCAN": -610, "PBEsol": -713, "RPBE": -731}, "K with the Fermi level 0.05 eV lower and higher, in r²SCAN": [-615, -606], "direction": "As calculated, with the current along the jump, the wind pushes it along the electrons' flow in each method, and their range is 18% of their mean. This record's doubts may reach the sign too.", "the size of its mean force at 10 MA/cm², in r²SCAN, eV/µm": 0.61, "the highest energy over the start, with no current, eV": {"r²SCAN": 1.01, "PBEsol": 1.1, "RPBE": 1.01}, "rates": {"about": "The common logarithm of (kT/h) exp(−E/kT), per second, for this jump once the vacancy is there, with the highest energy as E. The prefactor is assumed, so it may be a power of ten or two off. In our tests, larger cells changed such barriers by up to 7%, or by up to about 2.5 powers of ten at 105 °C.", "105 °C": {"r²SCAN": -0.6, "PBEsol": -1.8, "RPBE": -0.6}, "400 °C": {"r²SCAN": 5.6, "PBEsol": 4.9, "RPBE": 5.6}}}, "along the path, in r²SCAN": {"the atom's progress along the jump at each image, Å": [0.07, 0.16, 0.26, 0.4, 0.56, 0.73, 0.91, 1.09, 1.26, 1.44, 1.62, 1.8, 1.97, 2.13, 2.27, 2.37, 2.46], "energy at each image, eV": [0.0, 0.02, 0.1, 0.22, 0.42, 0.65, 0.86, 0.97, 1.01, 0.97, 0.86, 0.65, 0.42, 0.22, 0.1, 0.02, 0.0], "K in each stretch between images, µΩ·cm": [-584, -592, -608, -640, -670, -701, -682, -616, -616, -677, -701, -670, -643, -608, -592, -584], "its nearest atoms in r²SCAN, Å": {"at the start": ["4 Cu at 2.52", "2 Cu at 2.54", "1 Cu at 2.57", "4 Cu at 2.58"], "at the top": ["4 Cu at 2.41", "4 Cu at 2.73"]}, "its moment at each image, μB": [0.4, 0.5, 0.6, 0.7, 0.8, 0.9, 1.2, 1.4, 1.4, 1.4, 1.2, 0.9, 0.8, 0.7, 0.6, 0.5, 0.4], "the whole defect's resistivity, µΩ·cm per at.%": {"by our script, with Ziman's formula, along the jump": {"at the start": 11.6, "at the middle image": 9.98}, "at the start, as a mean over directions": {"by that formula": 10.8, "by the program's own solver, in r²SCAN": 10.6}}}, "the states of the atom's d shell": {"our tests": "Our tests above were made without following the states. With that, about 30% more images changed r²SCAN's K by at most 2 µΩ·cm (4%) for Co in Cu, Rh, Ir and W. A state that no start or search reaches would still be missed.", "r²SCAN": {"self-consistent runs": 11, "switches in the path's first half": "none"}}, "doubts": ["Some of these results are doubtful; see the notes after them."], "series": ["The electrons' wind on dissolved Ru in conductors for wiring", "The electrons' wind on atoms that jump 2.53 Å into a vacancy of Cu"], "structures, in r²SCAN": {"crystal": {"primitive vectors, Å": [[0.0, 1.7879, 1.7879], [1.7879, 0.0, 1.7879], [1.7879, 1.7879, 0.0]], "atoms, Å": ["Cu 0 0 0"], "supercell, in primitive vectors": [[4, 0, 0], [0, 4, 0], [0, 0, 4]]}, "the jump's two sites, Å": [[0.0, 0.0, 0.0], [0.0, 1.7879, 1.7879]], "the atom and its nearest at the start, from its first site": ["Ru 0 0.047 0.047", "Cu 1.803 0.016 1.803", "Cu 1.802 1.804 0.016", "Cu -1.803 1.806 0.018", "Cu -1.805 0.017 1.805", "Cu -0.001 -1.786 1.81", "Cu 0 1.808 -1.787", "Cu 0 -1.773 -1.772", "Cu -1.801 0.007 -1.795", "Cu -1.801 -1.797 0.006", "Cu 1.802 0.005 -1.797", "Cu 1.8 -1.798 0.006", "Cu -0.001 0.029 3.543", "Cu 0 3.547 0.026", "Cu -3.583 0.002 0.002", "Cu 3.582 0.001 0.001", "Cu 0 0.006 -3.574", "Cu 0 -3.576 0.007"], "the atom and its nearest at the top, from its first site": ["Ru 0 0.894 0.894", "Cu 2.007 1.841 -0.052", "Cu 2.006 -0.05 1.843", "Cu -2.007 -0.053 1.84", "Cu -2.006 1.838 -0.055", "Cu 0.002 1.761 -1.693", "Cu -0.002 0.027 3.481", "Cu 0.001 -1.695 1.766", "Cu -0.001 3.483 0.022", "Cu -1.748 -1.714 0.027", "Cu 1.748 3.502 1.761", "Cu -1.75 3.502 1.761", "Cu 1.75 -1.714 0.027", "Cu -1.749 0.025 -1.715", "Cu 1.749 1.763 3.503", "Cu -1.75 1.763 3.503", "Cu 1.75 0.025 -1.715", "Cu -0.001 3.534 3.534", "Cu 0.001 -1.746 -1.746"]}, "notes_on_the_results": {"doubts": ["The search found moments, which the wind's runs have, but the path was relaxed without them."]}, "run_times": ["r²SCAN relaxation of the perfect crystal (1 atoms): 4 s on 8 vCPUs (AMD EPYC).", "r²SCAN relaxations and nudged elastic band in the DFT code (63 atoms): 2,669 s on 16 vCPUs (AMD EPYC).", "r²SCAN single points along a jump, with their models in local orbitals, in the DFT code (63 atoms): 4,677 s on 16 vCPUs (Intel Xeon).", "r²SCAN single points along a jump, with their models in local orbitals, in the DFT code (63 atoms): 580 s on one H100.", "PBEsol stresses of the perfect crystal, for its volume, in the DFT code (1 atoms): 5 s on 8 vCPUs (AMD EPYC).", "PBEsol single points along a jump, with their models in local orbitals, in the DFT code (63 atoms): 1,745 s on 16 vCPUs (AMD EPYC).", "RPBE stresses of the perfect crystal, for its volume, in the DFT code (1 atoms): 6 s on 8 vCPUs (AMD EPYC).", "RPBE single points along a jump, with their models in local orbitals, in the DFT code (63 atoms): 2,625 s on 16 vCPUs (AMD EPYC).", "r²SCAN residual resistivity in the DFT code (63 atoms): 316 s on 16 vCPUs (AMD EPYC)."]}